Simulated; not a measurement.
{"formula": "Cs2UO4", "space_group": "I4/mmm", "property": "barrier to an ion's migration", "of": {"ion": "Cs", "charge": 1, "mechanism": "vacancy", "path": "the easiest that leads in all three directions"}, "method": {"name": "r²SCAN in a supercell, on paths from nudged elastic bands in the learned potential PET-OMat", "program": "The DFT code, with UPET 0.3.1 and ASE 3.30 for the paths", "known_error": ""}, "notes": ["The barrier is the least energy, above the lowest form of one isolated vacancy, at which the hops that were found join into one network in three directions. The energy to make the vacancy, its binding to other defects, and zero-point motion are left out.", "The supercell has 63 atoms and repeats every 12.0 Å, with the crystal's lattice held. The vacancy is made by removing Cs⁺, against a uniform background charge, so no polaron goes with it.", "Each energy has its own size correction, for the strain between the defect and its periodic copies, which the potential finds in a cell of 252 atoms.", "The search follows a limited number of forms and hops, and can miss a lower path.", "Fixed settings of the search for hops, unless a run says otherwise: BFGS relaxes the defect's forms to 0.015 eV/Å or for 150 steps, whichever comes first. Each hop is first relaxed halfway along, in up to 5 of the roomiest ways past the atoms in between. Only hops that may bear on a barrier, and a few more, get a band, by one of those ways. Another way gets one only if its middle lies below that band's top, so a lower way can be missed. A band starts with 5 to 9 images between its ends, and has springs of 1 eV/Å² and the improved tangent. FIRE moves it to 0.3 eV/Å or for 25 steps, and then, with its top image climbing and looser limits for the others, to 0.04 eV/Å or for 80 steps. A band that passes a resting place is split there. A top image that hasn't settled is then moved on its own, by BFGS. A hop is given up if its ends relax to other places, if over 0.12 eV/Å is left on its top image, or if an atom jumps over 2.2 Å between images. In a larger cell BFGS relaxes each form and saddle to 0.01 eV/Å or for 110 steps, with a saddle kept from moving along its unstable mode, or along its band if none is found. It counts as lost there if its fastest atom's distance to one of its 4 nearest neighbours changes by over 0.3 Å. Any band still running 120 minutes into the search is stopped, and so is any relaxation at 180 minutes.", "Fixed settings of the denser bands in PET-OMat: up to 12 hops that still have no saddle, and may decide the easiest path or the barrier that was asked for, get such bands from two starts, and keep the lower. Those have 7 to 35 images between their ends, whatever number the run has set, and springs of 5 eV/Å². FIRE moves them whole for up to 250 steps, and only then do their top images climb, by BFGS. They are given up 220 minutes into the search, and in this potential the search's other two limits on time are 180 minutes longer than usual.", "Fixed settings of DFT's correction of a hop: it takes up to 10 quasi-Newton steps, which start from the potential's force constants and move no atom over 0.2 Å. They end once the next is predicted to change the energy by under 0.02 eV, or 0.06 after the last that is allowed, and that change is added. A saddle whose first forces reach 0.15 eV/Å (rms) is also tested by a step off it, if any step is left.", "The values leave out spin–orbit coupling.", "The remaining notes are on the crystal's structure and ground state.", "Where empty 5f levels set the gap, that in r²SCAN can be far narrower than a hybrid functional's, and we haven't tested it against measurement.", "With spin–orbit coupling a gap in r²SCAN is usually too narrow, so it needn't be nearer the real one than the gap without."], "values": {"barrier_in_all_three_directions_eV": 3.56, "hops_calculated_in_DFT": [{"between": "two Cs sites", "length_Å": 4.66, "direction": "along c", "saddle_above_the_lowest_form_eV": 3.56}], "neighbours_of_the_moving_ion": {"at_the_limiting_saddle": "4 O at 2.66 Å and 4 U at 3.22 Å", "nearest_other_atom_there": "O at 3.69 Å", "nearest_O_there_had_they_not_moved": "2.20 Å", "nearest_O_when_it_is_on_its_lattice_site": "9 at 3.14 to 3.23 Å"}, "size_correction_in_the_barrier_eV": 0.06, "by_the_learned_potential_alone": {"barrier_in_all_three_directions_eV": 3.49, "energies_along_the_limiting_hop_without_size_correction_eV": [0.0, 0.3, 1.1, 2.22, 3.13, 3.43, 2.97, 1.99, 0.94, 0.26, 0.01], "limiting_hop_bows_by_Å": 0.0}}, "structure": {"cell": {"a": 4.404, "c": 14.974}, "sites": [["Cs", "4e", 0, 0, 0.3445], ["U", "2a", 0, 0, 0], ["O", "4c", 0, 0.5, 0], ["O", "4e", 0, 0, 0.1284]], "relaxed_in": "r²SCAN", "starting_structure": "a calculated one from the Materials Project"}, "ground_state": {"method": "r²SCAN", "program": "dft", "energy_above_hull_meV_per_atom": 0, "magnetic_order": "none"}, "notes_on_the_results": {"notes": ["The potential's own figures, the neighbours at the saddle and the size corrections come from structures that the learned potential PET-OMat relaxed and DFT didn't. The potential was trained on PBE, and has no notion of charge.", "For the vacancy and the saddle, DFT's energy is that of a structure which the potential relaxed and DFT didn't, since DFT's forces on it were already small. The path also needs 1 other kind of hop, with a lower saddle, which this calculation left to the potential.", "On the potential's vacancy and saddle, r²SCAN found forces of 0.10 eV/Å (rms), for which the change from relaxing, under 0.02 eV, was only estimated.", "Of 4 candidate hops, the potential has a finished band for 3. The search dropped 1 of the 4 beforehand, for lying over about 5 eV halfway or for sliding to another resting place. With no correction for the cell's size, it has the limiting hop's top at 3.43 eV. The lowest hops that this calculation left to the potential are one of 4.21 Å, with its top at 0.98 eV; one of 4.40 Å along a, at 1.20 eV.", "The easiest path, which crosses the crystal in the ab plane, takes 0.96 eV, by a calculation that rests partly on structures which only the potential relaxed.", "The potential's own barrier is rough, as any over 3 eV is, since a potential learns few cells that are so squeezed. To the potential this lattice is squeezed, with a mean pressure of 1.1 GPa, which can shift its own values.", "In the supercell the potential has 0.98 eV for the saddle that limits its own easiest path, and on the same structures, with no atom moved, a second potential, MACE-MPA-0, has 0.93 eV."]}, "run_times": {"this_property": ["The learned potential PET-OMat, relaxations and nudged elastic bands for a vacancy's hops, then single points of the smaller cell in MACE-MPA-0 (62 atoms, at least 3 paths, minima and saddles relaxed again with 251 atoms): 2.9 min on 16 vCPUs (AMD EPYC).", "The learned potential PET-OMat, finite-difference Hessian to precondition DFT's steps, 2 runs (62 atoms): 39 to 49 s each on 4 vCPUs (AMD EPYC).", "r²SCAN single point, 2 runs (62 atoms, 1 k-point, charged cell): 23 to 33 s each on 4 vCPUs.", "Together these used 57 vCPU-minutes."]}}